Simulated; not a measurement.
{"defect": "a vacancy of O", "passivant": "F", "place": "5.8 Å into the amorphous SiO₂ from interface 1, the Ga face, (0001), of GaN under SiO₂", "stack": "SiO₂ on the polar faces of GaN", "series": ["the passivants of one O vacancy (at O218, a vacancy of O) in a stack of SiO₂ on the polar faces of GaN, by the passivant", "F at the O vacancy of amorphous SiO₂ in a stack of SiO₂ on the polar faces of GaN, by its depth at interface 1, the Ga face, (0001), of GaN under SiO₂"], "model": "The clean cell has 266 atoms and is 11.5 × 11.5 Å in the plane. It repeats 12 Å of GaN and 13 Å of amorphous SiO₂, with no vacuum. In the plane the GaN has r²SCAN's lattice constant (a = 3.184 Å). The film is one small, fully bonded network of about 2.3 g/cm³, which stands in for the glass. Interface 1 has 12 Ga–O bonds to the film. Interface 2 has seven N–Si and four N–Ga bonds to the film, with four Ga atoms in the film beside it. Both faces' bonding was chosen by counting electrons, to fill every bond and to offset the crystal's polarisation. The cell has one threefold Ga atom and three threefold O atoms. The cell is one of 48 networks that were annealed by switching bonds under a model of springs, with six H atoms on chosen sorts of site. The learned potential PET-MAD relaxed the lowest, and r²SCAN chose among eight for a low energy, a clean gap, a small field in the channel and a usual density. The cell was aged until 47 anneals and pushes with PET-MAD proposed nothing that r²SCAN put 0.01 eV lower. r²SCAN then relaxed its atoms and its period. A real interface has many local structures, and this is only one.", "method": "Plane-wave PAW DFT in our DFT code, with waves that fade out about a cutoff of 510 eV and end at 561, the one k-point (¼, ¼, ¼) and 0.01 eV of Gaussian smearing. The meta-GGA r²SCAN and the screened hybrid HSE06 each relaxed all the atoms, at a fixed lattice. The learned potential PET-MAD, which knows no charge, relaxed 48 starts of the bare defect and 50 with the passivant, and proposed their forms. Rough neutral single points, and then the relaxed states' orbitals, suggested which charges could be stable with the Fermi level between about -1.1 and 4.8 eV on HSE06's scale below. No charge past ±4 was tried, nor past ±2 in a cell that differs from the clean one only by an O atom or an added H. r²SCAN relaxed the likeliest forms, and any that were built by rule, with the charge +2, +1 or 0 when bare and +1, 0, −1 or −2 with the passivant. In each charge that the bare defect or the passivated one held, it also relaxed any new form among the lowest two that another learned potential found from those forms and 32 or more distortions. For the bare and the passivated defect that search had two rounds, whose starts and forms are counted together, repeats included. The second had more and other distortions, and handed up to twice as many forms to r²SCAN. In the end, in the model of the images, one Gaussian and its dipole were replaced, unless that gave a lower energy, by three Gaussian charges of either sign, at the defect's centre and 4 Å above and below it, which add up to its own and are fitted to the far atoms' potential. The forms were then ranked again. HSE06 relaxed the lowest of them, and further starts. Each charge's lowest state was then solved again with a free spin and a search for lower electronic states. A charge counts only if it stays at the defect, and its periodic images are removed by this study's own solution of Komsa and Pasquarello's model for layered dielectrics. The single points are only of the charges that HSE06 holds. So small a cell can't show a shallow level. A layer's band edges are calculated apart, in the same functional on a k-mesh, and lined up by the potential at its inner atoms. They are the bulk material's, and lack a thin layer's confinement, though a monolayer's are those of the lone sheet. A crystal's have r²SCAN's shift from spin–orbit coupling, which nothing else has, and a glass's lie in the tails of its bands. No energy has vibrations or temperature.", "known_errors": "Against 10 measured activation energies of H₂'s reaction with dangling bonds and of the H's loss, with zero-point terms, HSE06 was 0.35 eV off on average (16% of their size). That missed our marks, but beat predicting no change between like cases. The others' mean misses were: HISS 0.36 eV (17%), r²SCAN 0.39 eV (18%). At the Si and Ge of a channel, its barriers counted from H₂ in the gas were on average 0.33 eV too low (21%), and its energies to free an H atom 0.48 eV too high (18%). Some of the measured barriers count from H₂ dissolved in the oxide, which could move that first error by 0.1 eV (6%) either way. Those are all in Si, SiGe, SiC or SiO₂, and no other material's, passivant's or step's energy was checked. r²SCAN's anharmonic X–H stretches were on average 2.6% from 12 measured ones, some of them on free surfaces. That failed our check, as it did no better between like cases than predicting no change. Against 10 measured levels of dangling bonds at Si and SiC under SiO₂, HSE06 was 0.58 eV off on average (28% of the gap). That failed our check, as it did no better between like cases than predicting no change. On Si its +1/0 levels were on average 0.31 eV too low (28%), and its 0/−1 levels 0.13 eV too high (12%). On the hollow site, which was tried afterwards, its +1/0 level was 0.43 eV too low (13%), and its 0/−1 level 0.92 eV too high (28%). Against 46 measured levels of main-group defects in bulk crystals, placed in the middle of such stacks' channels, HSE06 gave a value for 43, and was 0.13 eV off on average (7% of the gap). That missed our marks, but beat predicting no change between like cases. Against 24 measured levels of transition metals placed likewise, HSE06 was 0.18 eV off on average (13% of the gap). That passed our check. Against 9 measured levels in insulators, which are less surely assigned, HSE06 gave a value for 7, and was 0.54 eV off on average (8% of the insulator's calculated gap), mostly too low. That missed our marks, but beat predicting no change between like cases. Against 36 measured valence offsets at insulators, HSE06 was 0.73 eV off on average (36% of their size), mostly too low. That missed our marks, but beat predicting no change between like cases. HSE06's isotropic hyperfine couplings were a median of 22% from 9 measured ones. That missed our marks, but beat predicting no change between like cases. This stack's HSE06 barrier for holes from GaN into amorphous SiO₂, at its (0001) face, is 1.16 eV (53%) under the median of 4 laboratories' measurements, which span 1.4 eV. This stack's HSE06 barrier for holes from GaN into amorphous SiO₂, at its (000-1) face, is 1.60 eV (60%) under the median of 2 laboratories' measurements, which span 1.1 eV. This stack's HSE06 barrier for electrons from GaN into amorphous SiO₂, at its (0001) face, is 0.31 eV (11%) over one laboratory's measurement. This stack's HSE06 barrier for electrons from GaN into amorphous SiO₂, at its (000-1) face, is 1.10 eV (52%) over one laboratory's measurement. A 4×4 k-mesh moved r²SCAN's formation energies of seven defects by up to 0.03 eV (about 1%) in a stack on Si that is 12 Å wide, and a Si vacancy's by 0.18 eV (about 5%) in one of 11 Å. The search for forms had one round unless the method says two, and it can miss a lower one, above all in a glass. After one round, a harder search put some charge over 0.1 eV lower in r²SCAN in 18 of 70 random defects, by 0.55 eV on average (19% of those formation energies) and up to 1.3. After two, a third round did so in 8 of 50 others, by 0.47 eV on average (23% of those formation energies) and up to 1.0. A state with fewer than two unpaired electrons had our DFT code's light search for lower electronic states, and its standard one lowered none of 180 such states. In 139 defects, VASP's r²SCAN levels on the same structures differed by 0.02 eV on average (0.8% of the first layer's HSE06 gap). In 73 cases drawn at random, a wider search from another seed found a passivated form over 0.1 eV lower in r²SCAN for 21, by up to 3.44 eV (74% of its binding energy). In 69 cases, VASP's r²SCAN binding energy on the same structures differed by 0.03 eV on average (0.5%).", "notes": ["The lone interstitial: In HSE06's charge −1 it brings the new bonds Ga157–O213 and Si186–F267. Charge +1 is lower in part of the gap, with holes in a new bond between two of the stack's anions beside the F.", "Bare: In HSE06's charge +1 the stack has rebonded well beyond the defect, and an atom over 5 Å away has moved by over 1 Å. Its energy and levels include that rearrangement.", "Bare: The defect may have further levels in its own layer's wider gap, since a charge whose orbital lies in the bands of GaN can't be kept on it here.", "With the passivant: The defect may have further levels in its own layer's wider gap, since a charge whose orbital lies in the bands of GaN can't be kept on it here.", "With the passivant: At a level outside the gap of GaN, one of the two charges would in time give its carrier to those bands. It stays at the defect here, since this thin cell's gap is wider or its own atoms hold it.", "Bare: In a separate study of the same states, a cell of twice the area moved HSE06's level +2/+1 by +1.16 eV (36% of the gap), +2/0 by +0.41 eV (13% of the gap) and +1/0 by -0.35 eV (11% of the gap). So the levels aren't converged to better than that."], "conventions": "Edges, levels and orbitals count from each functional's own valence edge of GaN, where that layer comes nearest to the bare defect, though a lone interstitial inside that layer counts from the edge at its own place. A built-in field makes that edge vary with depth, which moves any energy that changes the charge. A binding energy is what it takes to remove the passivant, and a reaction energy is negative where passivation gives energy off. An energy at an edge or at mid-gap has the Fermi level there in GaN, and each defect in its lowest held charge. Atoms keep their numbers in the clean stack, added ones follow those, and z runs across the layers. Each near atom is at its periodic image nearest the defect, so a bond may cross the cell's edge. An IAO charge is an atom's charge in our DFT code's intrinsic atomic orbitals.", "band_edges_eV": {"HSE06": {"GaN": {"valence": 0.0, "conduction": 3.21}, "amorphous SiO₂": {"valence": -1.07, "conduction": 6.41}}, "HISS": {"GaN": {"valence": 0.0, "conduction": 4.06}, "amorphous SiO₂": {"valence": -1.32, "conduction": 7.22}}, "TASK": {"GaN": {"valence": 0.0, "conduction": 3.11}, "amorphous SiO₂": {"valence": -0.94, "conduction": 7.56}}, "r²SCAN": {"GaN": {"valence": 0.0, "conduction": 2.36}, "amorphous SiO₂": {"valence": -0.77, "conduction": 5.59}}, "G₀W₀ from HSE06, in the bulk crystal, on HSE06's scale, with no like correction to the defect's levels": {"known_error": "G₀W₀'s edges aren't shown to be better than the hybrids'. It has no vertex terms or vibrations, its gap of Si is 1.41 eV, or 26% over the 1.12 measured at room temperature, and a start from r²SCAN made seven crystals' gaps 6 to 15% narrower.", "GaN": {"valence": -0.8, "conduction": 3.11}}}, "binding_energy_eV": {"against a free F atom": {"with both in charge +1": {"HSE06": 7.01, "HISS": 7.55, "r²SCAN": 7.12}, "with both in charge 0": {"HSE06": 4.86, "HISS": 5.18, "r²SCAN": 5.12}, "at mid-gap": {"HISS": 6.25, "r²SCAN": 6.2}, "at the conduction edge": {"HSE06": 5.06, "HISS": 5.18, "r²SCAN": 5.55}}, "against interstitial F, as found at one place 4.2 Å into the amorphous SiO₂": {"at the conduction edge, with that as the fluoride ion": {"HSE06": 0.91, "r²SCAN": 1.39}}}, "effect on the gap of GaN": {"bare, it has a deep level in the gap; with the passivant, it has the charge +1 across the gap, as a fixed charge or an ionised donor": ["HSE06", "r²SCAN"], "bare, it has a deep level in the gap; with the passivant, it has a deep level in the gap": ["HISS", "TASK"]}, "lowest_held_charges_as_the_Fermi_level_rises_through_that_gap": {"bare": {"HSE06": ["+2", "0"], "HISS": ["+2", "0"], "TASK": ["+2", "0"], "r²SCAN": ["+2", "0"]}, "passivated": {"HSE06": ["+1"], "HISS": ["+1", "0"], "TASK": ["+1", "0"], "r²SCAN": ["+1"]}}, "charge_transition_levels_eV": {"passivated": {"+1/0": {"HSE06": 3.4, "HISS": 3.89, "TASK": 2.84, "r²SCAN": 2.8}}}, "agreement_of_the_functionals": {"spread_of_the_binding_energy_at_mid-gap": "0.40 eV, or 7% of HSE06's binding energy", "all_give_the_reaction_with_the_elements_one_sign": true}, "bare_at_mid-gap_in_HSE06": [{"charge": "+2", "net_spin_moment_mu_B": 0, "atoms": [{"atom": "Si199", "bonds_angstrom": {"O258": 1.595, "O210": 1.604, "O237": 1.642, "O162": 1.731}, "bond_angles_degrees": [103.2, 108.7, 108.9, 110.4, 112.2, 113.4], "iao_charge": 1.85, "iao_charge_in_the_clean_stack": 1.85}, {"atom": "Si203", "bonds_angstrom": {"O223": 1.584, "O224": 1.602, "O235": 1.626, "O221": 1.83}, "bond_angles_degrees": [84.3, 100.1, 106.5, 111.1, 126.8, 127.9], "iao_charge": 1.85, "iao_charge_in_the_clean_stack": 1.84}, {"atom": "Ga136", "bonds_angstrom": {"N129": 1.876, "N122": 1.891, "N121": 1.9}, "bond_angles_degrees": [113.7, 116.8, 119.9], "iao_charge": 0.98, "iao_charge_in_the_clean_stack": 0.96}, {"atom": "O153", "bonds_angstrom": {"Si185": 1.624, "Ga150": 1.834}, "bond_angles_degrees": [115.6], "iao_charge": -0.86, "iao_charge_in_the_clean_stack": -0.81}, {"atom": "Ga149", "bonds_angstrom": {"N123": 1.868, "N135": 1.885, "N133": 1.889}, "bond_angles_degrees": [114.0, 118.2, 119.7], "iao_charge": 0.98, "iao_charge_in_the_clean_stack": 0.98}, {"atom": "O152", "bonds_angstrom": {"Si201": 1.591, "Ga148": 1.796}, "bond_angles_degrees": [123.9], "iao_charge": -0.87, "iao_charge_in_the_clean_stack": -0.81}], "distances_across_the_defect_angstrom": {"Si199–Si203": 5.9}, "new_bonds_angstrom": {"O162–Si199": 1.73, "Si203–O221": 1.83}, "broken_bonds_angstrom": {"Ga136–O153": 2.95, "Ga149–O152": 3.49}, "largest_move_of_a_host_atom_angstrom": {"within 5 Å": 2.36, "beyond": 1.32}, "included_correction_for_periodic_images_eV": 1.05}], "passivated_in_HSE06": [{"charge": "+1", "net_spin_moment_mu_B": 0, "atoms": [{"atom": "F267", "bonds_angstrom": {"Si199": 1.777, "Si203": 1.81}, "bond_angles_degrees": [147.9], "iao_charge": -0.46}, {"atom": "Si199", "bonds_angstrom": {"O210": 1.575, "O258": 1.583, "O237": 1.588, "F267": 1.777}, "bond_angles_degrees": [98.6, 104.0, 106.7, 112.4, 112.9, 119.9], "iao_charge": 1.9, "iao_charge_in_the_clean_stack": 1.85}, {"atom": "Si203", "bonds_angstrom": {"O223": 1.559, "O224": 1.588, "O235": 1.593, "F267": 1.81}, "bond_angles_degrees": [101.1, 102.2, 105.9, 112.3, 115.0, 117.7], "iao_charge": 1.9, "iao_charge_in_the_clean_stack": 1.84}], "distances_across_the_defect_angstrom": {"Si199–Si203": 3.45}, "new_bonds_angstrom": {"Si199–F267": 1.78, "Si203–F267": 1.81}, "largest_move_of_a_host_atom_angstrom": {"within 5 Å": 0.2, "beyond": 0.06}, "included_correction_for_periodic_images_eV": 0.23, "near_atoms_angstrom": {"F267": [-0.02, 0.36, -0.03], "Si199": [0.51, -0.57, 1.39], "Si203": [-0.06, 1.95, -0.89], "O258": [0.95, -2.0, 0.87], "O237": [-0.8, -0.64, 2.3], "O210": [1.72, 0.33, 1.83], "O223": [1.03, 1.72, -1.99], "O235": [-1.52, 2.07, -1.51], "O221": [-2.52, 1.45, 0.67], "O224": [0.35, 2.96, 0.26], "O239": [-2.86, -1.33, -0.44], "Si207": [-3.0, 1.85, -0.83], "Si200": [2.26, -2.96, 0.57], "Si188": [-2.27, -0.43, 2.99], "Si183": [2.38, 1.61, 2.63], "Si193": [0.23, 3.56, 1.8], "O212": [1.18, 2.69, 2.74], "Si187": [-2.56, 2.32, 2.05], "O227": [2.08, -3.69, -0.82]}}, {"charge": "0", "net_spin_moment_mu_B": 1, "atoms": [{"atom": "F267", "bonds_angstrom": {"Si199": 1.575}, "iao_charge": -0.54}, {"atom": "Si199", "bonds_angstrom": {"F267": 1.575, "O210": 1.6, "O258": 1.604, "O237": 1.615}, "bond_angles_degrees": [107.2, 107.7, 108.7, 108.7, 110.0, 114.4], "iao_charge": 1.91, "iao_charge_in_the_clean_stack": 1.85}, {"atom": "Si203", "bonds_angstrom": {"O223": 1.622, "O224": 1.632, "O235": 1.633}, "bond_angles_degrees": [106.8, 108.4, 113.3], "iao_charge": 1.39, "iao_charge_in_the_clean_stack": 1.84}], "distances_across_the_defect_angstrom": {"Si199–Si203": 4.77}, "new_bonds_angstrom": {"Si199–F267": 1.57}, "largest_move_of_a_host_atom_angstrom": {"within 5 Å": 1.37, "beyond": 0.45}, "hirshfeld_spins": {"Si203": 0.67}, "hyperfine_couplings_MHz": [{"atom": "Si203", "isotope": "Si-29", "isotropic": -1141.8, "principal_values": [-1256.0, -1084.8, -1084.5]}, {"atom": "O224", "isotope": "O-17", "isotropic": -87.0, "principal_values": [-107.2, -77.5, -76.2]}, {"atom": "O235", "isotope": "O-17", "isotropic": -89.5, "principal_values": [-105.6, -81.9, -80.9]}, {"atom": "O223", "isotope": "O-17", "isotropic": -49.7, "principal_values": [-77.8, -36.2, -35.1]}], "localised_orbitals": [{"eV": 2.02, "spin": "up", "filling": 1.0, "share_on_the_near_atoms": 0.91, "largest_shares": {"Si203": 0.61, "O223": 0.11, "O224": 0.09}}, {"eV": 5.39, "spin": "down", "filling": 0.0, "share_on_the_near_atoms": 0.38, "largest_shares": {"Si203": 0.26, "Ga149": 0.04, "O223": 0.04, "O224": 0.04}}], "included_correction_for_periodic_images_eV": 0.0}], "higher_forms_with_the_passivant": {"charge +1": {"HSE06": [{"eV_higher": 0.07, "net_spin_moment_mu_B": 0, "new_bonds_angstrom": {"Ga144–O154": 2.11, "Ga150–O243": 2.27, "O164–Si199": 1.8, "Si203–F267": 1.58}, "broken_bonds_angstrom": {"Ga137–O151": 2.79, "Ga150–O153": 2.99}}, {"eV_higher": 0.18, "net_spin_moment_mu_B": 0, "new_bonds_angstrom": {"O164–Si199": 1.81, "Si203–F267": 1.58}, "broken_bonds_angstrom": {"Ga137–O151": 2.7}}], "r²SCAN": [{"eV_higher": 0.05, "net_spin_moment_mu_B": 0, "new_bonds_angstrom": {"Ga144–O154": 2.12, "Ga150–O243": 2.28, "O164–Si199": 1.8, "Si203–F267": 1.58}, "broken_bonds_angstrom": {"Ga137–O151": 2.75, "Ga150–O153": 3.01}}, {"eV_higher": 0.13, "net_spin_moment_mu_B": 0, "new_bonds_angstrom": {"O164–Si199": 1.81, "Si203–F267": 1.58}, "broken_bonds_angstrom": {"Ga137–O151": 2.62}}]}, "charge 0": {"r²SCAN": [{"eV_higher": 0.14, "net_spin_moment_mu_B": 1, "new_bonds_angstrom": {"Si203–F267": 1.58}}, {"eV_higher": 0.24, "net_spin_moment_mu_B": 1, "new_bonds_angstrom": {"Si199–F267": 1.58}}]}}, "charges_tried_and_not_held_with_the_passivant": {"HSE06": {"−1": "the charge or a change of bonds went elsewhere in the stack"}, "r²SCAN": {"−1": "an electron lay in the stack's own empty states, wholly or in part", "−2": "an electron lay in the stack's own empty states, wholly or in part"}}, "run_times": ["r²SCAN relaxation in our DFT code, 51 runs (265 to 267 atoms): 59 to 2,345 s each on 16 vCPUs (AMD EPYC, Intel Xeon, Intel Xeon 6975P-C, Intel Xeon Platinum 8259CL).", "search of the defect's forms with the learned potential PET-MAD, 6 runs (265 to 267 atoms): 259 to 504 s each on 16 vCPUs (AMD EPYC, Intel Xeon).", "r²SCAN single point with a search for lower states in our DFT code, 7 runs (265 to 267 atoms): 181 to 795 s each on 16 vCPUs (AMD EPYC, Intel Xeon).", "r²SCAN rough single points on the proposed forms in our DFT code, 14 runs (265 to 267 atoms): 109 to 422 s each on 16 vCPUs (AMD EPYC, AMD EPYC 9755, Intel Xeon, Intel Xeon 6975P-C).", "relaxations with a learned potential, and not DFT, 15 runs (265 to 267 atoms): 6 to 18 s each on one shared H100.", "HSE06 relaxation in our DFT code, 6 runs (265 to 267 atoms): 347 to 1,480 s each on 16 vCPUs (AMD EPYC, Intel Xeon).", "HSE06 single point with a search for lower states in our DFT code, 4 runs (265 to 266 atoms): 35 to 41 s each on one H200.", "HSE06 relaxation in our DFT code, 3 runs (265 to 267 atoms): 503 to 951 s each on 32 vCPUs (AMD EPYC, Intel Xeon).", "r²SCAN relaxation in our DFT code, 21 runs (266 atoms): 12 to 28 s each on one H100.", "r²SCAN single point with a search for lower states in our DFT code, 4 runs (266 atoms): 13 to 37 s each on one H100.", "HSE06 relaxation in our DFT code, 6 runs (266 atoms): 16 to 68 s each on one H100.", "HSE06 single point with a search for lower states in our DFT code, 5 runs (266 atoms): 40 to 73 s each on one H100.", "HISS single point with a search for lower states in our DFT code, 4 runs (265 to 266 atoms): 51 to 93 s each on one H200.", "TASK single point with a search for lower states in our DFT code, 4 runs (265 to 266 atoms): 142 to 524 s each on 16 vCPUs (AMD EPYC, Intel Xeon).", "HISS single point with a search for lower states in our DFT code, 2 runs (266 atoms): 55 to 68 s each on one H100.", "TASK single point with a search for lower states in our DFT code, 2 runs (266 atoms): 13 to 20 s each on one H100.", "HSE06 single point with a search for lower states in our DFT code, 3 runs (267 atoms): 870 to 1,222 s each on 32 vCPUs (AMD EPYC, Intel Xeon)."]}